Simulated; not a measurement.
{"defect": "a dangling bond on N, backed by three Ga", "passivant": "H", "place": "1.3 Å into the GaN from interface 2, the N face, (000-1), of GaN under Al₂O₃", "stack": "Al₂O₃ on GaN(0001)", "series": ["one dangling bond's passivants (at H167, a dangling bond on N, backed by three Ga) in a stack of Al₂O₃ on GaN(0001), by the passivant", "H on the dangling bonds in a stack of Al₂O₃ on GaN(0001)", "H, at the dangling bond that H167 leaves in a stack of Al₂O₃ on Al₀.₂₅Ga₀.₇₅N(0001), and in stacks of the same bonding, by the channel's share of Al"], "model": "The clean cell has 285 atoms and is 11.5 × 11.5 Å in the plane. It repeats 13 Å of GaN and 11 Å of amorphous Al₂O₃, with no vacuum. The cell is a periodic stack of 13 Å of GaN(0001), at its own r²SCAN lattice in the plane, and 11 Å of amorphous Al₂O₃, of about 3.2 g/cm³. The channel's two faces have 14 Ga–O, 12 N–Al, 3 N–H and 1 Ga–H bonds. The film has just enough oxygen to close every shell. The learned potentials NEP89 and PET-MAD melted the film and cooled it over about 110 ps, with restraints that kept the faces' chosen bonds, the layers and a small dipole, and hindered its crystallising. It was chosen from several such quenches for a clean gap and a weak field in the channel, in r²SCAN. r²SCAN made and undid 24 defects in it, to let it settle, and relaxed its atoms and its period. A real interface has many local structures, and this is only one model. The disorder of so small a cell leaves a built-in field of about 0.9 V/nm in the film, in HSE06, which shifts its levels with depth. The Al₂O₃ has partly ordered, following the crystal, with its O in five planes, so it is no true glass, though its band edges are taken as the glass's.", "method": "Plane-wave PAW DFT in our DFT code, with waves that fade out about a cutoff of 510 eV and end at 561, the one k-point (¼, ¼, ¼) and 0.01 eV of Gaussian smearing. The meta-GGA r²SCAN and the screened hybrid HSE06 each relaxed all the atoms, at a fixed lattice. The learned potential PET-MAD, which knows no charge, relaxed 11 starts of the bare defect and 13 with the passivant, and proposed their forms. Rough neutral single points, and then the relaxed states' orbitals, suggested which charges could be stable with the Fermi level between about -1.5 and 4.0 eV on HSE06's scale below. No charge past ±4 was tried, nor past ±2 in a cell that differs from the clean one only by an O atom or an added H. r²SCAN relaxed the likeliest forms, and any that were built by rule, with the charge +1, 0 or −1 when bare and 0 with the passivant. In each charge that the passivated one held, it also relaxed any new form among the lowest two that another learned potential found from those forms and 32 or more distortions. HSE06 relaxed the lowest of them, and further starts. Each charge's lowest state was then solved again with a free spin and a search for lower electronic states. A charge counts only if it stays at the defect, and its periodic images are removed by this study's own solution of Komsa and Pasquarello's model for layered dielectrics. The single points are only of the charges that HSE06 holds. So small a cell can't show a shallow level. A layer's band edges are calculated apart, in the same functional on a k-mesh, and lined up by the potential at its inner atoms. They are the bulk material's, and lack a thin layer's confinement, though a monolayer's are those of the lone sheet. A crystal's have r²SCAN's shift from spin–orbit coupling, which nothing else has, and a glass's lie in the tails of its bands. No energy has vibrations or temperature.", "known_errors": "Against 10 measured activation energies of H₂'s reaction with dangling bonds and of the H's loss, with zero-point terms, HSE06 was 0.35 eV off on average (16% of their size). That missed our marks, but beat predicting no change between like cases. The others' mean misses were: HISS 0.36 eV (17%), r²SCAN 0.39 eV (18%). At the Si and Ge of a channel, its barriers counted from H₂ in the gas were on average 0.33 eV too low (21%), and its energies to free an H atom 0.48 eV too high (18%). Some of the measured barriers count from H₂ dissolved in the oxide, which could move that first error by 0.1 eV (6%) either way. Those are all in Si, SiGe, SiC or SiO₂, and no other material's, passivant's or step's energy was checked. r²SCAN's anharmonic X–H stretches were on average 2.6% from 12 measured ones, some of them on free surfaces. That failed our check, as it did no better between like cases than predicting no change. Against 10 measured levels of dangling bonds at Si and SiC under SiO₂, HSE06 was 0.58 eV off on average (28% of the gap). That failed our check, as it did no better between like cases than predicting no change. On Si its +1/0 levels were on average 0.31 eV too low (28%), and its 0/−1 levels 0.13 eV too high (12%). On SiC those of a C adatom over a second-layer C, which may not be the measured centre, were 2.01 eV too high (62%). On the hollow site, which was tried afterwards, its +1/0 level was 0.43 eV too low (13%), and its 0/−1 level 0.92 eV too high (28%). Against 46 measured levels of main-group defects in bulk crystals, placed in the middle of such stacks' channels, HSE06 gave a value for 43, and was 0.13 eV off on average (7% of the gap). That missed our marks, but beat predicting no change between like cases. Against 24 measured levels of transition metals placed likewise, HSE06 was 0.18 eV off on average (13% of the gap). That passed our check. Against 9 measured levels in insulators, which are less surely assigned, HSE06 gave a value for 7, and was 0.54 eV off on average (8% of the insulator's calculated gap), mostly too low. That missed our marks, but beat predicting no change between like cases. Against 36 measured valence offsets at insulators, HSE06 was 0.73 eV off on average (36% of their size), mostly too low. That missed our marks, but beat predicting no change between like cases. HSE06's isotropic hyperfine couplings were a median of 22% from 9 measured ones. That missed our marks, but beat predicting no change between like cases. This stack's HSE06 barrier for holes from GaN into amorphous Al₂O₃, at its (0001) face, is 0.65 eV (60%) under the median of 5 laboratories' measurements, which span 1.4 eV. This stack's HSE06 barrier for holes from GaN into amorphous Al₂O₃, at its (000-1) face, is 0.56 eV (28%) under one laboratory's measurement. This stack's HSE06 barrier for electrons from GaN into amorphous Al₂O₃, at its (0001) face, is 0.40 eV (18%) under one laboratory's measurement. A 4×4 k-mesh moved r²SCAN's formation energies of seven defects by up to 0.03 eV (about 1%) in a stack on Si that is 12 Å wide, and a Si vacancy's by 0.18 eV (about 5%) in one of 11 Å. The search for forms had one round unless the method says two, and it can miss a lower one, above all in a glass. After one round, a harder search put some charge over 0.1 eV lower in r²SCAN in 18 of 70 random defects, by 0.55 eV on average (19% of those formation energies) and up to 1.3. After two, a third round did so in 8 of 50 others, by 0.47 eV on average (23% of those formation energies) and up to 1.0. A state with fewer than two unpaired electrons had our DFT code's light search for lower electronic states, and its standard one lowered none of 180 such states. In 139 defects, VASP's r²SCAN levels on the same structures differed by 0.02 eV on average (0.8% of the first layer's HSE06 gap). In 73 cases drawn at random, a wider search from another seed found a passivated form over 0.1 eV lower in r²SCAN for 21, by up to 3.44 eV (74% of its binding energy). In 69 cases, VASP's r²SCAN binding energy on the same structures differed by 0.03 eV on average (0.5%).", "notes": ["The passivated site is the clean stack's own, which was built round this H.", "In each charge the search preferred forms in which the passivant stays as a cap on that atom. One with other bonds can be lower.", "The lone interstitial: In HSE06's charge +1 it brings the new bonds N14–Ga59 and N74–H286. In HSE06's charge −1 it brings the new bonds Ga46–H286, Ga48–H286 and Ga58–H286.", "With the passivant: No other charge was run, as no form had an orbital at the defect that could take one in that range. This cell can't show a shallow level."], "conventions": "Edges, levels and orbitals count from each functional's own valence edge of GaN, where that layer comes nearest to the bare defect, though a lone interstitial inside that layer counts from the edge at its own place. A built-in field makes that edge vary with depth, which moves any energy that changes the charge. A binding energy is what it takes to remove the passivant, and a reaction energy is negative where passivation gives energy off. An energy at an edge or at mid-gap has the Fermi level there in GaN, and each defect in its lowest held charge. Atoms keep their numbers in the clean stack, added ones follow those, and z runs across the layers. Each near atom is at its periodic image nearest the defect, so a bond may cross the cell's edge. An IAO charge is an atom's charge in our DFT code's intrinsic atomic orbitals.", "band_edges_eV": {"HSE06": {"GaN": {"valence": 0.0, "conduction": 3.21}, "amorphous Al₂O₃": {"valence": -1.45, "conduction": 3.98}}, "HISS": {"GaN": {"valence": 0.0, "conduction": 4.06}, "amorphous Al₂O₃": {"valence": -1.72, "conduction": 4.79}}, "TASK": {"GaN": {"valence": 0.0, "conduction": 3.11}, "amorphous Al₂O₃": {"valence": -1.28, "conduction": 4.83}}, "r²SCAN": {"GaN": {"valence": 0.0, "conduction": 2.36}, "amorphous Al₂O₃": {"valence": -1.18, "conduction": 3.19}}, "G₀W₀ from HSE06, in the bulk crystal, on HSE06's scale, with no like correction to the defect's levels": {"known_error": "G₀W₀'s edges aren't shown to be better than the hybrids'. It has no vertex terms or vibrations, its gap of Si is 1.41 eV, or 26% over the 1.12 measured at room temperature, and a start from r²SCAN made seven crystals' gaps 6 to 15% narrower.", "GaN": {"valence": -0.8, "conduction": 3.11}}}, "binding_energy_eV": {"against a free H atom": {"with both in charge 0": {"HSE06": 4.82, "HISS": 4.84, "r²SCAN": 4.76}, "at the valence edge": {"HSE06": 4.82, "HISS": 4.84, "r²SCAN": 4.76}, "at mid-gap": {"HSE06": 4.56, "HISS": 4.6, "r²SCAN": 4.4}, "at the conduction edge": {"HSE06": 2.96, "HISS": 2.57, "r²SCAN": 3.22}}, "against interstitial H, as found at one place 5.1 Å into the GaN": {"at the valence edge, where HSE06 gives that the charge +1": {"HSE06": 1.76, "r²SCAN": 2.24}, "at mid-gap, where HSE06 gives that the charge +1": {"HSE06": 3.11, "r²SCAN": 3.06}, "at the conduction edge, where HSE06 gives that the charge −1": {"HSE06": 2.42, "r²SCAN": 2.84}}}, "reaction_energy_at_mid-gap_eV": {"exchanging atoms with H₂ molecules": {"HSE06": -2.3, "HISS": -2.34, "r²SCAN": -2.07}}, "effect on the gap of GaN": {"bare, it has a deep level in the gap; with the passivant, it is neutral across the gap": ["HSE06", "HISS", "r²SCAN"]}, "lowest_held_charges_as_the_Fermi_level_rises_through_that_gap": {"bare": {"HSE06": ["0", "−1"], "HISS": ["0", "−1"], "TASK": ["0", "−1"], "r²SCAN": ["0", "−1"]}, "passivated": {"HSE06": ["0"], "HISS": ["0"], "r²SCAN": ["0"]}}, "charge_transition_levels_eV": {"bare": {"0/−1": {"HSE06": 1.35, "HISS": 1.79, "TASK": 0.79, "r²SCAN": 0.83}}, "passivated": "No deep level was found."}, "agreement_of_the_functionals": {"spread_of_the_binding_energy_at_mid-gap": "0.20 eV, or 4% of HSE06's binding energy", "all_give_the_reaction_with_the_elements_one_sign": true, "all_give_one_effect_on_the_gap": true}, "bare_at_mid-gap_in_HSE06": [{"charge": "−1", "net_spin_moment_mu_B": 0, "atoms": [{"atom": "N4", "bonds_angstrom": {"Ga19": 1.86, "Ga22": 1.861, "Ga18": 1.862}, "bond_angles_degrees": [112.7, 112.9, 113.1], "iao_charge": -0.92, "iao_charge_in_the_clean_stack": -0.82}], "largest_move_of_a_host_atom_angstrom": {"within 5 Å": 0.09, "beyond": 0.07}, "localised_orbitals": [{"eV": 0.82, "spin": "both", "filling": 1.0, "share_on_the_near_atoms": 0.91, "largest_shares": {"N4": 0.63}}], "included_correction_for_periodic_images_eV": 0.11}], "passivated_in_HSE06": [{"charge": "0", "net_spin_moment_mu_B": 0, "atoms": [{"atom": "N4", "bonds_angstrom": {"H167": 1.018, "Ga22": 1.952, "Ga19": 1.952, "Ga18": 1.954}, "bond_angles_degrees": [106.0, 106.5, 107.7, 111.9, 112.0, 112.3], "iao_charge": -0.82, "iao_charge_in_the_clean_stack": -0.82}, {"atom": "H167", "bonds_angstrom": {"N4": 1.018}, "iao_charge": 0.3, "iao_charge_in_the_clean_stack": 0.3}], "distances_across_the_defect_angstrom": {"N4–H167": 1.02}, "largest_move_of_a_host_atom_angstrom": {"within 5 Å": 0.0, "beyond": 0.01}, "included_correction_for_periodic_images_eV": 0.0, "near_atoms_angstrom": {"N4": [0.0, -0.01, 0.51], "H167": [0.0, 0.01, -0.51], "Ga19": [-1.34, 1.28, 1.09], "Ga22": [1.8, 0.5, 1.07], "Ga18": [-0.46, -1.83, 1.05], "O264": [-2.05, -0.38, -1.87], "O242": [0.68, 1.95, -1.96], "O245": [1.7, -1.57, -2.12], "N5": [-0.89, 3.01, 0.29], "N8": [3.07, -0.81, 0.42], "N13": [-2.21, -2.29, 0.38], "N3": [0.84, -3.07, 0.33], "N9": [2.22, 2.29, 0.44], "N14": [-3.12, 0.76, 0.54], "Al220": [-0.88, 2.89, -1.66], "N37": [1.76, 0.49, 3.01], "N34": [-1.33, 1.26, 3.02], "N33": [-0.45, -1.81, 3.0], "Ga49": [-0.01, -0.03, 3.65]}}], "hydrogen's_vibrations_in_r²SCAN": {"charge": "0", "stretches_with_only_that_bond's_atoms_moving_per_cm": [{"bond": "N4–H167", "length_angstrom": 1.021, "with_H": {"harmonic": 3435, "anharmonic_fundamental": 3287}, "with_D": {"harmonic": 2510, "anharmonic_fundamental": 2430}}], "harmonic_modes_of_its_H_with_all_other_atoms_held_per_cm": [934, 965, 3328], "their_zero_point_energy_eV": {"H": 0.324, "D": 0.229}}, "run_times": ["r²SCAN relaxation in our DFT code, 40 runs (284 to 286 atoms): 63 to 786 s each on 16 vCPUs (AMD EPYC, AMD EPYC 9755, AMD EPYC 9R45, Intel Xeon, Intel Xeon 6975P-C, Intel Xeon Platinum 8259CL).", "search of the defect's forms with the learned potential PET-MAD, 5 runs (284 to 286 atoms): 129 to 578 s each on 16 vCPUs (AMD EPYC, Intel Xeon).", "r²SCAN single point with a search for lower states in our DFT code, 7 runs (284 to 286 atoms): 127 to 457 s each on 16 vCPUs (AMD EPYC, AMD EPYC 9755, Intel Xeon, Intel Xeon Platinum 8488C).", "r²SCAN rough single points on the proposed forms in our DFT code, 12 runs (284 to 286 atoms): 56 to 297 s each on 16 vCPUs (AMD EPYC, AMD EPYC 9755, Intel Xeon, Intel Xeon 6975P-C).", "HSE06 relaxation in our DFT code, 7 runs (284 to 286 atoms): 282 to 743 s each on 16 vCPUs (AMD EPYC, Intel Xeon).", "HSE06 single point with a search for lower states in our DFT code, 5 runs (285 to 286 atoms): 611 to 1,607 s each on 32 vCPUs (AMD EPYC, AMD EPYC 9755, Intel Xeon).", "HSE06 relaxation in our DFT code, 2 runs (284 to 286 atoms): 369 to 382 s each on 32 vCPUs (AMD EPYC).", "HSE06 single point with a search for lower states in our DFT code, 3 runs (284 atoms): 36 to 45 s each on one H200.", "HISS single point with a search for lower states in our DFT code, 2 runs (284 atoms): 52 to 55 s each on one H200.", "HISS single point with a search for lower states in our DFT code, 2 runs (285 atoms): 607 to 1,838 s each on 32 vCPUs (AMD EPYC, AMD EPYC 9755).", "TASK single point with a search for lower states in our DFT code, 3 runs (284 to 285 atoms): 132 to 219 s each on 16 vCPUs (AMD EPYC).", "relaxations with a learned potential, and not DFT, 8 runs (285 to 286 atoms): 8 to 17 s each on one shared H100.", "r²SCAN displacements of hydrogen in our DFT code (285 atoms): 897 s on 16 vCPUs (AMD EPYC 9755)."]}